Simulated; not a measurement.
{"material": "A free film of polar orthorhombic (Pca2₁) HfO2 with (101) faces, 8 layers of cations thick, at its crystal's own lattice, with 3 × (O added as a peroxide) on each face of the cell", "series": ["A free film of polar orthorhombic (Pca2₁) HfO2 with (101) faces, 8 layers of cations thick, at its crystal's own lattice, with both faces ended alike. What changes is the ending.", "A free film of HfO2 with faces that come from the fluorite cube's {110}, 8 layers of cations thick, at its crystal's own lattice, with 3 × (O added as a peroxide) on each face of the cell. What changes is the phase and its face.", "A free film of polar orthorhombic (Pca2₁) HfO2 with (101) faces, 8 layers of cations thick, at its crystal's own lattice, with n × (O added as a peroxide) on each face of the cell. What changes is the number n.", "A free film of a compound in the phase polar orthorhombic (Pca2₁) with (101) faces, 8 layers of cations thick, at its crystal's own lattice, with 3 × (O added as a peroxide) on each face of the cell. What changes is the compound."], "method": "Plane-wave PAW DFT in VASP 6.6.1, with static nuclei and a 600 eV cutoff, on a neutral periodic film of Hf16O38 with 14 Å of vacuum and a dipole correction. It was cut from the crystal's r²SCAN+rVV10 structure (indexed on a cell of 5.225, 5.015 and 5.038 Å at 90.0°, 90.0° and 90.0°), with a face of 5.015 × 7.258 Å at 90.0°. Energies are on a 2×1 k-mesh that is shifted off Γ. Levels are on a 2×2 one with Γ, which can miss a band's edge, and so are HSE06's energies, as differences from r²SCAN+rVV10's. One-shot HSE06 is HSE06's energy and levels on r²SCAN+rVV10's orbitals, without self-consistency. There is no vibrational energy, substrate or electrode. The learned potential PET-MAD, with an electrostatic term of ours, relaxed 1274 arrangements of a face on 1 cut of the crystal, with the inside held, and then 44 whole films. It also relaxed 2 starts made from the forms that like films take at another thickness or strain, in a smaller cell or in a like compound. This film comes from such a start. With steps from PET-MAD, r²SCAN+rVV10 relaxed 3 structures, and this is the lowest that keeps the phase. The others ended +0.07 and +0.23 eV from it. No larger cell was searched, and no other phase unless this film or a like one fell into it. Every atom was free, with no symmetry. The other functionals' values are single points on that structure and on its crystal's. By our own marks, a film keeps its phase if at most a twentieth of its middle layers' bonds break, as few are new, and as vectors they lie within 0.35 Å of the crystal's on average. A bond that moves by over 1.2 Å counts as broken.", "known_errors": ["We have no measured energy for this sort of ending.", "The crystals' ionisation energies in HSE06, one-shot or self-consistent, against 9 from photoemission on oxides and GaN: 7% off on average (our mark is 10%), and 3 are too large in size; the changes between them are 71% off (mark 50%), and 24 of 27 go the right way. This missed our marks.", "A search with twice the effort, from another seed, found a lower form, by over 0.02 J/m², in 3 of 34 films with an ending or moved ions that keep their phase. The largest gain was 0.09 J/m², or 8% of their mean surface energy.", "The records give the forms so found, but a film with no such start may have missed as much.", "In PBEsol, Quantum ESPRESSO's energies for each area differ from VASP's by 1.1% on average, in 82 of our bare films.", "On average over the 348 of our bare HfO2 films that had both, one-shot HSE06 differs from self-consistent HSE06 by 0.3% in the energy for each area, +0.05 eV (+0.6%) in the ionisation energy and +0.13 eV (+2.5%) in the gap.", "Another code, our DFT code, with its own PAW files, puts the polar, antipolar and tetragonal crystals' r²SCAN+rVV10 energies over the monoclinic's within 2.1 meV per cation of VASP's, and within 3.5%."], "doubts": ["Some of these results are doubtful; see the notes after them."], "thickness_at_the_crystal's_density_nm": 1.45, "r²SCAN+rVV10_phase": "Of the 81 bonds that its middle has as cut, it has broken 4, and it has made 1 new. As vectors they lie 0.29 Å from the crystal's. The coordination there is 6.3. So it keeps its phase.", "energies": {"about": "The film's energy over that of its crystal and the gases, for the area of its two faces, so it's their mean. The cell takes up 3 O2, as free molecules at 0 K.", "excess_energy_J_per_m2": {"r²SCAN+rVV10": 2.613, "r²SCAN": 2.47, "PBEsol": 2.185, "LDA": 2.075, "one-shot HSE06": 2.501, "spread_as_percent_of_the_main_value": 21}, "the_compound's_usual_phase": "monoclinic (P2₁/c)", "the_film's_energy_over_that_phase's_crystal_and_the_gases_meV_per_cation": {"r²SCAN+rVV10": 786.8, "r²SCAN": 763.1, "PBEsol": 680.3, "LDA": 637.8, "one-shot HSE06": 782.1}, "its_own_crystal's_part_of_that_meV_per_cation": {"r²SCAN+rVV10": 44.8, "r²SCAN": 61.7, "PBEsol": 60.0, "LDA": 48.6, "one-shot HSE06": 71.9}, "coverage": "8.24 × (O added as a peroxide) per nm²", "energy_of_the_change_from_the_bare_film_eV": {"for": "each (O added as a peroxide)", "r²SCAN+rVV10": 0.184, "r²SCAN": 0.282, "PBEsol": 0.163, "LDA": -0.099, "one-shot HSE06": 0.432, "methods_agree_on_the_sign": "no"}}, "r²SCAN+rVV10_stress": {"about": "The film's stress beyond its crystal's, as the mean of its two faces. It's positive where a face would shrink, and x is along the cell's first axis.", "excess_stress_N_per_m": {"xx": -1.86, "yy": 4.28, "xy": 0.76}}, "r²SCAN+rVV10_polarisation": {"the_crystal's_bound_charge_by_formal_charges": "0.91 e on each face of the cell (40 μC/cm²), positive on the bottom", "cations'_mean_shift_against_the_anions_along_x_y_and_the_normal_A": {"in_the_crystal": [0.0, -0.199, -0.207], "in_the_film's_middle": [0.029, -0.165, -0.051]}, "about_that_shift": "The film's is the crystal's, plus the mean change in each middle cation's offset from the centre of the 8 anions that are its nearest in the unstrained crystal.", "that_shift_in_the_middle_along_the_crystal's_as_percent_of_it": 53}, "levels_eV": {"the_top's_vacuum_over_the_bottom's": {"r²SCAN+rVV10": 2.18, "r²SCAN": 2.19, "PBEsol": 2.02, "LDA": 2.01}, "about_the_edges": "Against the vacuum beside each face. The film's own edges are its last filled and first empty levels, wherever in the film they lie. The crystal's edges are those of the bulk, placed by the mean potential at the middle layers' cations, so they leave out surface states and confinement.", "the_film's_own_edges": {"r²SCAN+rVV10": {"top": {"ionisation_energy": 7.37, "electron_affinity": 5.58}, "bottom": {"ionisation_energy": 5.19, "electron_affinity": 3.4}, "gap": 1.8}, "one-shot HSE06": {"top": {"ionisation_energy": 8.27, "electron_affinity": 4.98}, "bottom": {"ionisation_energy": 6.09, "electron_affinity": 2.8}, "gap": 3.29}}, "the_crystal's_edges": {"r²SCAN+rVV10": {"top": {"ionisation_energy": 9.38, "electron_affinity": 4.46}, "bottom": {"ionisation_energy": 7.19, "electron_affinity": 2.28}, "gap": 4.91}, "one-shot HSE06": {"top": {"ionisation_energy": 10.13, "electron_affinity": 3.97}, "bottom": {"ionisation_energy": 7.95, "electron_affinity": 1.79}, "gap": 6.15}}, "change_in_the_crystal's_ionisation_energy_from_the_bare_film_as_the_faces'_mean": {"r²SCAN+rVV10": 1.51, "one-shot HSE06": 1.51, "methods_agree_on_the_sign": "yes"}, "a_triplet's_energy_over_this_state_in_r²SCAN+rVV10": "about 3.2. "}, "r²SCAN+rVV10_structure": {"about": "Coordinations are Hoppe's effective ones, with their weighted bond lengths. An anion's charge is Bader's, with its hydrogens'. A face's anions are those down to 1.2 Å under its outer layer of cations.", "space_group_within_0.05_A": "P1", "its_cut_leaves_two_like_faces": false, "the_crystal": {"coordination": 6.8, "bond_A": 2.131, "bader_charge_e": 2.66, "anions": ["4 O on 3 cations at 2.10 Å, -1.32 e", "4 O on 4 cations at 2.17 Å, -1.34 e"]}, "layers_of_cations_from_the_top": {"coordination": [6.9, 6.5, 6.5, 6.3, 6.2, 6.4, 7.1, 6.6], "bond_A": [2.136, 2.115, 2.128, 2.113, 2.104, 2.117, 2.132, 2.133], "bader_charge_e": [2.62, 2.64, 2.68, 2.66, 2.66, 2.66, 2.64, 2.63]}, "spacings_between_them_A": [1.773, 1.844, 1.921, 1.805, 1.901, 2.049, 1.677], "their_changes_from_the_crystal's_percent": [-2.2, 1.7, 5.9, -0.4, 4.8, 13.0, -7.5], "each_face's_anions_and_any_foreign_ones_inside": {"top": ["1 O on 3 cations at 2.05 Å, -1.27 e", "1 O of a peroxide on 1 cation at 2.01 Å, -0.56 e", "4 O of a peroxide on 2 cations at 2.19 Å, -0.65 e", "1 O of a peroxide on 3 cations at 2.16 Å, -0.79 e"], "bottom": ["2 O on 3 cations at 2.07 Å, -1.28 e", "4 O of a peroxide on 2 cations at 2.22 Å, -0.68 e"]}, "cell_A": [[5.015, 0.0, 0.0], [0.0, 7.258, 0.0], [0.0, 0.0, 30.3]], "fractional_positions": {"O": "0.7573 0.8917 0.7692; 0.8457 0.4751 0.7416; 0.9273 0.9932 0.7368; 0.3567 0.3850 0.7228; 0.3514 0.5883 0.7222; 0.4752 0.9991 0.6994; 0.8527 0.5006 0.6929; 0.0194 0.1956 0.6656; 0.9545 0.8133 0.6522; 0.4637 0.7158 0.6461; 0.5107 0.2687 0.6435; 0.9712 0.4791 0.6101; 0.5531 0.9826 0.5899; 0.0659 0.0821 0.5835; 0.5186 0.5102 0.5770; 0.0780 0.7381 0.5511; 0.4903 0.2353 0.5282; 0.9659 0.3503 0.5246; 0.5419 0.7717 0.5192; 0.9566 0.9989 0.4902; 0.5553 0.4929 0.4642; 0.0825 0.6198 0.4631; 0.4847 0.0366 0.4577; 0.0732 0.2702 0.4278; 0.9366 0.8995 0.4069; 0.4717 0.7665 0.4042; 0.5289 0.2843 0.3872; 0.9572 0.5842 0.3768; 0.0427 0.4467 0.3444; 0.9745 0.0836 0.3386; 0.4655 0.0104 0.3351; 0.5314 0.5716 0.3285; 0.0077 0.7681 0.3030; 0.3645 0.2846 0.2813; 0.8823 0.3964 0.2639; 0.4646 0.8038 0.2606; 0.8780 0.1946 0.2581; 0.2283 0.7985 0.2308", "Hf": "0.7086 0.7661 0.7108; 0.7222 0.2240 0.7087; 0.2414 0.4772 0.6599; 0.2685 0.9925 0.6426; 0.7567 0.7261 0.5943; 0.7467 0.2616 0.5865; 0.2788 0.9873 0.5312; 0.2865 0.5219 0.5228; 0.7664 0.2428 0.4730; 0.7487 0.7784 0.4618; 0.2961 0.5036 0.4094; 0.2725 0.0519 0.4000; 0.7480 0.8166 0.3511; 0.6898 0.2870 0.3230; 0.1928 0.0194 0.2823; 0.2439 0.5640 0.2812"}}, "notes_on_the_results": {"doubts": ["By formal charges, the crystal's polarisation and any moved ions leave over 11 μC/cm² on each face. So its energy and stress include those of the field and the changed polarisation throughout it, and aren't its faces' own.", "The bare film that its change counts from is only metastable, 0.27 J/m² over one that has left the phase, in r²SCAN+rVV10."]}, "run_times": ["a crystal's r²SCAN+rVV10 relaxation in VASP, with steps from PET-MAD, 6 runs (12 atoms): 264 to 519 s each on 8 vCPUs (AMD EPYC).", "a search of the faces with the learned potential PET-MAD, 5 runs (48 to 54 atoms): 256 to 764 s each on 16 vCPUs (AMD EPYC, Intel Xeon).", "a film's r²SCAN+rVV10 relaxation in VASP, with steps from PET-MAD, 7 runs (48 to 54 atoms): 435 to 1,307 s each on 16 vCPUs (AMD EPYC, Intel Xeon).", "relaxations with the learned potential PET-MAD, 6 runs (48 to 54 atoms): 56 to 105 s each on 8 vCPUs (AMD EPYC, Intel Xeon).", "a film's single points in VASP, in r²SCAN+rVV10, r²SCAN, PBEsol and the LDA, with Bader's charges by critic2, 2 runs (48 to 54 atoms): 699 to 965 s each on 16 vCPUs (AMD EPYC).", "a film's r²SCAN+rVV10 single point in VASP, as a triplet (54 atoms): 2,526 s on 16 vCPUs (AMD EPYC).", "a film's one-shot HSE06 single point in VASP, after one in r²SCAN+rVV10, 2 runs (48 to 54 atoms): 461 to 937 s each on 16 vCPUs (AMD EPYC, Intel Xeon).", "a crystal's single points in VASP, in r²SCAN+rVV10, r²SCAN, PBEsol and the LDA, with Bader's charges by critic2, 2 runs (12 atoms): 183 to 257 s each on 8 vCPUs (AMD EPYC).", "a crystal's one-shot HSE06 single point in VASP, after one in r²SCAN+rVV10, 3 runs (12 atoms): 124 to 227 s each on 8 vCPUs (AMD EPYC).", "a crystal's r²SCAN+rVV10 relaxation in VASP, with steps from PET-MAD, 3 runs (12 to 24 atoms): 415 to 482 s each on 16 vCPUs (AMD EPYC).", "a crystal's single points in VASP, in r²SCAN+rVV10, r²SCAN, PBEsol and the LDA, with Bader's charges by critic2 (12 atoms): 176 s on 16 vCPUs (AMD EPYC).", "a film's HSE06 single point in VASP, after one in r²SCAN+rVV10 (48 atoms): 3,034 s on 32 vCPUs (Intel Xeon).", "a crystal's HSE06 single point in VASP, after one in r²SCAN+rVV10 (12 atoms): 751 s on 32 vCPUs (AMD EPYC).", "a molecule's r²SCAN+rVV10 relaxation in VASP, with steps from PET-MAD, and its single points in the other functionals (2 atoms): 832 s on 16 vCPUs (AMD EPYC)."]}